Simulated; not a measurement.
{"formula": "Bi3AlSb2O11", "space_group": "Pc", "property": "refractive index and optical absorption", "method": {"name": "r²SCAN by independent particles, moved to HSE06's gap, without excitons, local fields, phonons or spin–orbit coupling", "program": "dft", "known_error": "In our tests on 54 crystals with direct gaps over 1.2 eV, it missed the refractive index measured below the gap by 3% on average, while Abbe numbers were about a quarter too high, and absorption near the edge was often only half the measured."}, "notes": ["If p, d or f levels of Bi and Sb form a band edge, spin–orbit coupling mixes them, which can brighten a weak or forbidden transition, though not one that parity forbids.", "The onsets share the error of HSE06's gap. In our tests on 56 compounds of Tl, Pb or Bi, HSE06 without spin–orbit coupling missed the measured gap by 0.5 eV on average, and was usually too wide.", "Coordinates of k are in the reciprocal axes of the conventional cell.", "The remaining notes are on the crystal's structure and ground state.", "With spin–orbit coupling a gap in r²SCAN is usually too narrow, so it needn't be nearer the real one than the gap without."], "caution": "Some of these results are doubtful; see the notes after them.", "structure": {"cell": {"a": 9.433, "b": 9.49, "c": 13.389, "beta": 134.95}, "sites": [["Bi", "2a", 0, -0.0121, 0], ["Bi", "2a", 0.029, 0.3617, 0.1106], ["Bi", "2a", 0.2232, 0.0876, 0.3558], ["Bi", "2a", 0.4763, 0.486, 0.9782], ["Bi", "2a", 0.6971, 0.1396, 0.1065], ["Bi", "2a", 0.9997, 0.397, 0.3561], ["Al", "2a", 0.1549, 0.2556, 0.7386], ["Al", "2a", 0.3287, 0.2491, 0.07], ["Sb", "2a", 0.4868, 0.409, 0.7302], ["Sb", "2a", 0.4869, 0.0914, 0.7299], ["Sb", "2a", 0.6446, 0.2518, 0.3855], ["Sb", "2a", 0.8476, 0.2464, 0.7378], ["O", "2a", 0.0489, 0.2463, 0.9474], ["O", "2a", 0.2008, 0.348, 0.3356], ["O", "2a", 0.2722, 0.0981, 0.7267], ["O", "2a", 0.2848, 0.4082, 0.7385], ["O", "2a", 0.3237, 0.0414, 0.0714], ["O", "2a", 0.3369, 0.4588, 0.0711], ["O", "2a", 0.3506, 0.2505, 0.5922], ["O", "2a", 0.3475, 0.2574, 0.2227], ["O", "2a", 0.3626, 0.2587, 0.9457], ["O", "2a", 0.6277, 0.2493, 0.5246], ["O", "2a", 0.6171, 0.244, 0.2223], ["O", "2a", 0.6298, 0.2495, 0.8686], ["O", "2a", 0.6492, 0.0394, 0.3903], ["O", "2a", 0.6544, 0.4616, 0.3918], ["O", "2a", 0.6992, 0.407, 0.7284], ["O", "2a", 0.704, 0.0875, 0.7334], ["O", "2a", 0.7866, 0.3557, 0.1289], ["O", "2a", 0.9395, 0.2414, 0.5275], ["O", "2a", 0.9887, 0.1412, 0.1309], ["O", "2a", 0.984, 0.1525, 0.3352], ["O", "2a", 1.0029, 0.3877, 0.7416], ["O", "2a", 1.0153, 0.1124, 0.7441]], "relaxed_in": "r²SCAN", "starting_structure": "a calculated one from the Materials Project"}, "values": {"refractive_index_at_long_wavelengths": 2.19, "electronic_permittivity": 4.79, "refractive_index_at_589_nm": 2.25, "birefringence_at_long_wavelengths": 0.008, "birefringence_at_589_nm": 0.01, "abbe_number": 28, "onset_of_direct_absorption_at_1_per_μm_eV": 4.4, "onset_above_band_gap_eV": 0.1, "onset_of_direct_absorption_at_10_per_μm_eV": 5.02, "direct_absorption_at_589_nm_per_μm": 0, "efficiency_of_an_ideal_solar_cell_0.5_μm_thick_by_direct_absorption_percent": 0.0}, "ground_state": {"method": "r²SCAN", "program": "dft", "energy_above_hull_meV_per_atom": 5, "magnetic_order": "none"}, "notes_on_the_results": {"notes": ["Every transition is moved up by 0.82 eV, which makes the least direct gap 4.36 eV, as in HSE06. The band gap in HSE06 is 4.29 eV, and without phonons nothing is absorbed between the two.", "The transition across r²SCAN's least direct gap, at a point near k = (0.11, 0, 0.36), is weak: its Kane energy 2|p|²/m is 0.08 eV, as a mean over polarisations. That is summed over the 2 transitions within about 0.03 eV of the lowest. The first transition at that point whose mean Kane energy is 1 eV or more lies 1.04 eV higher.", "The polarisations' onsets lie close together: their spread, from where one reaches 1 per μm to where all do, is 0.03 eV.", "Up to 11 eV, the mean ε₂, smoothed by 0.1 eV, has a peak of 7.8 at 7.0 eV.", "Spin–orbit coupling, which is left out, narrows the least direct gap by 0.48 eV, and may move the onsets by as much.", "The remaining notes are on the crystal's structure and ground state.", "The ground state's band edges weren't searched for again with spin–orbit coupling, so its gap with that may be too wide.", "Without spin–orbit coupling, a wide gap in r²SCAN of an oxide of Bi is typically within about 10% of the measured edge of absorption."]}, "run_times": {"this_property": ["HSE06 single point with band energies (68 atoms, 8 k-points, bands at 6 k-points): 3.0 min on 32 vCPUs (AMD EPYC).", "r²SCAN single point with independent-particle optics (68 atoms, 3×3×3 k-mesh, 476 bands, k·p interpolation between the k-points): 4.1 min on 16 vCPUs (Intel Xeon).", "r²SCAN single point with independent-particle optics (68 atoms, 3×3×3 k-mesh, 1 k-point for the optics, 111 empty bands): 95 s on 16 vCPUs (Intel Xeon).", "Together these used 3.1 vCPU-hours."]}}